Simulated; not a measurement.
{"formula": "CoRu3", "space_group": "P6_3/mmc", "property": "Mössbauer parameters", "of": {"nucleus": "99Ru"}, "method": {"name": "r²SCAN", "program": "dft", "known_error": "In our tests its isomer shifts missed 11 measured ones by 0.06 mm/s on average, of a range of 1.9."}, "notes": ["The parameters are for atoms at rest. Velocities are for the γ ray of 89.4 keV. The coupling is eQVzz, for the excited level's tabulated quadrupole moment Q of +231 mb (Stone, IAEA, INDC(NDS)-0833, 2021).", "The hyperfine field rests on the calculated magnetic order, leaves out its orbital and dipolar parts, which can be as large, and isn't given as a value. In our tests on two oxides, with parallel spins, it was 0.9 and 2.9 times the measured one.", "The isomer shift is against Ru metal, from the density at the nucleus by a straight line that is fitted to the measured shifts of 11 sites. Four of those are complex ions, which we calculated in salts of our own choice. We haven't compared this nucleus's calculated couplings with measured ones.", "The gradients are those of the magnetic state, whose order, uneven filling of the orbitals or slight distortion can give a site a gradient or an asymmetry that the structure's symmetry forbids.", "Where the asymmetry is near 1, the signs and Vzz's axis say little.", "A range runs over a site's atoms, which the magnetic state makes differ.", "The remaining notes are on the crystal's structure and ground state.", "r²SCAN puts the magnetic metals Cr, Fe and Co too low in energy beside many of their compounds, so one that has been made can seem unstable, most of all where that element is among its competing phases.", "r²SCAN can give a metal moments that are too large, or that the real one lacks, and can choose the wrong order."], "values": {"sites": {"Ru": {"isomer_shift_mm_per_s": 0.05, "quadrupole_coupling_mm_per_s": {"from": -0.04, "to": -0.02}, "Vzz_1e21_V_per_m2": {"from": -0.51, "to": -0.26}, "asymmetry": {"from": 0.37, "to": 0.93}, "Vzz_axis": "at right angles to c", "contact_hyperfine_field_T": null}}}, "structure": {"cell": {"a": 5.31, "c": 4.185}, "sites": [["Co", "2c", "1/3", "2/3", 0.25], ["Ru", "6h", 0.8295, 0.659, 0.25]], "relaxed_in": "r²SCAN", "starting_structure": "a calculated one from the Open Quantum Materials Database"}, "ground_state": {"method": "r²SCAN", "program": "dft", "energy_above_hull_meV_per_atom": 128, "magnetic_order": "antiferromagnetic"}, "notes_on_the_results": {"notes": ["At Ru the calculation gives a contact hyperfine field of size 0.9 to 4.6 T.", "By Löwdin's projections, Ru's d orbitals hold 7.24 electrons, and dxy + dx²−y² − (dxz + dyz)/2 − dz² is 0.00, with z along the axis of Vzz. These counts move charge from anions to cations, so they compare only between sites with like neighbours, and to about 0.03 electron. A positive imbalance makes Vzz more positive, but uneven p orbitals, which aren't counted, often outweigh it."]}, "run_times": {"this_property": ["r²SCAN single point with electric field gradients, 2 runs (16 atoms, spin-polarised): 47 s (432 k-points) and 66 s (880 k-points) on 16 vCPUs (AMD EPYC).", "r²SCAN single point (16 atoms, 432 k-points, spin-polarised): 45 s on 16 vCPUs (AMD EPYC).", "Together these used 42 vCPU-minutes."]}}